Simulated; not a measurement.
{"formula": "TaNbV2O6", "space_group": "R3", "property": "electronic permittivity and Born charges", "method": {"name": "HSE06 perturbation theory, with the ions held, on the structure from r²SCAN+U (U = 1 eV on V), in its magnetic order and averaged over that order's domains", "program": "dft", "known_error": "In our tests of HSE06 on 15 magnetic insulators, beside four in which it gave no value or didn't finish, the electronic permittivity was typically 6% from the measured one, and no crystal's mean error was much over 10%, except in two compounds of Eu, whose values were 20 and 51% too high, but no tested crystal had a moment on a 4d or 5d metal."}, "notes": ["The indices and the reflectance, at normal incidence, hold well below the gap and above the vibrations, and the polarisability is by Clausius and Mossotti's relation. A single permittivity is a mean over directions, and the single index and the reflectance follow from the mean electronic permittivity. The principal indices are listed lowest first, and the birefringence is their spread.", "Tensors have x along a and y in the plane of a and b, and a Born tensor is that of the atom at its site's listed position, with a row for each direction of the field. An element's sites are numbered in the structure's order.", "The structure's stability wasn't tested in HSE06.", "The values leave out spin–orbit coupling.", "The remaining notes are on the crystal's structure and ground state.", "r²SCAN+U can choose the wrong magnetic order, or give one to a crystal that really has none."], "caution": "Some of these results are doubtful; see the notes after them.", "values": {"electronic_permittivity": 7.67, "refractive_index": 2.77, "principal_refractive_indices": [2.739, 2.739, 2.829], "birefringence": 0.09, "reflectance_below_the_gap": 0.22, "electronic_polarisability_Å3_per_formula_unit": 18.6, "electronic_permittivity_tensor": [[7.5, 0, 0], [0, 7.5, 0], [0, 0, 8.0]], "born_charges_e": [{"site": "Ta", "mean": 7.9, "tensor": [[7.82, 0.92, 0], [-0.92, 7.82, 0], [0, 0, 8.06]]}, {"site": "Nb", "mean": 3.69, "tensor": [[3.71, -0.11, 0], [0.11, 3.71, 0], [0, 0, 3.65]]}, {"site": "V1", "mean": 1.33, "tensor": [[1.07, -0.12, 0], [0.12, 1.07, 0], [0, 0, 1.85]]}, {"site": "V2", "mean": 1.51, "tensor": [[1.68, 0.06, 0], [-0.06, 1.68, 0], [0, 0, 1.18]]}, {"site": "O1", "mean": -2.34, "tensor": [[-1.88, 0.43, 0.75], [0.37, -3.05, -0.81], [0.87, -1.28, -2.1]]}, {"site": "O2", "mean": -2.47, "tensor": [[-2.58, -0.13, -0.45], [0.43, -2.01, 1.06], [-0.47, 0.96, -2.82]]}]}, "structure": {"cell": {"a": 5.176, "c": 14.615}, "sites": [["Ta", "3a", 0, 0, 0], ["Nb", "3a", 0, 0, 0.4988], ["V", "3a", 0, 0, 0.3107], ["V", "3a", 0, 0, 0.8094], ["O", "9b", 0.0199, 0.3349, 0.069], ["O", "9b", 0.0344, 0.6759, 0.5749]], "relaxed_in": "r²SCAN+U (U = 1 eV on V)", "starting_structure": "a calculated one from the Alexandria database"}, "ground_state": {"method": "r²SCAN+U", "program": "dft", "energy_above_hull_meV_per_atom": 92, "magnetic_order": "antiferromagnetic"}, "notes_on_the_results": {"notes": ["Where the gap without exact exchange is narrow or closed, as it is here, HSE06's electronic permittivity can be far off.", "The remaining notes are on the crystal's structure and ground state.", "In its magnetic order, a distortion strains the crystal by up to 1.5% and shifts atoms by up to 0.05 Å, which is averaged out in the structure that is given.", "The crystal has moments on Nb, which has no U, and in our tests on such compounds the gap in r²SCAN+U was typically a third of HSE06's."]}, "run_times": {"this_property": ["HSE06 single point (20 atoms, 48 k-points, spin-polarised): 19 min on 16 vCPUs (Intel Xeon).", "HSE06 DFPT permittivity and Born charges with their ground state (20 atoms, 48 k-points, further k-points of its own for the field's response, spin-polarised): 38 min on 32 vCPUs (Intel Xeon).", "Together these used 25 vCPU-hours."]}}